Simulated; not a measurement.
{"property": "binding energies and charge levels of a defect pair", "host": "β-Si₃N₄", "formula": "Si3N4", "space_group": "P6_3/m", "defect": "C on a site of N next to O on a site of N", "symbol": "C_N–O_N", "method": "The defects' values and the gaps are calculated by DFT, and not measured. The main ones are the hybrid HSE06's, with PBE0's and r²SCAN's beside them where those were obtained. The program is the DFT code, a plane-wave PAW code, at 420 eV, with one mean-value k-point in each supercell. In every functional the cell is held at r²SCAN's lattice, and the host's sites and the distances between them are r²SCAN's. At each charge r²SCAN relaxed many starts in the small cell (sites, bonds made or broken, spins and random moves), and the best of those in the main cell. HSE06 then relaxed the best few at the charges that might be stable, with further starts where a carrier might settle on one atom. PBE0, whose gap is wider, relaxed HSE06's lowest states again. Charged cells have Kumagai and Oba's correction (Phys. Rev. B 89, 195205), by our own code, with the static permittivity. Band edges are the perfect crystal's in the same functional, a hybrid's from a coarse mesh plus r²SCAN's change to a fine one, and they aren't shifted to the measured gap. A state of the pair counts only if its parts' own sites are within 1.33 times the shortest distance between such sites, or a guest that has left its site is itself that near. A charge that had seemed stable with them further apart had a second search, for nearest pairs alone. Some of the pair's states weren't run in PBE0 or the large cell. As a check of the size, r²SCAN's lowest structures were relaxed again in the large cell. There is no spin–orbit coupling, dispersion term or vibrational energy. Each run's spin is collinear and fixed. Open shells with no net spin were tried only on dangling bonds in a covalent crystal, or where some moments had turned over by themselves. Holes on separate anions were mostly tried only with parallel spins, so their net spin is undecided.", "known_error": "Against 60 measured levels of pairs, most of them in Si and none a deep one in an oxide, this method's HSE06 missed by 0.09 eV on average and by at most 0.42, so close levels or spins may be in the wrong order, and 14 of the 60 came out metastable or at or beyond a band's edge. Against 18 measured binding energies HSE06 missed by 0.21 eV on average and by at most 0.74, nearly always binding too strongly. Other functionals' values weren't checked against measurements. Levels in wide-gap oxides and nitrides are probably less sure, since they move with the share of exact exchange. The large cell moved about 95% of r²SCAN's levels and bindings by 0.09 eV or less, though it tends to move a layered host's further. Searching 61 defects again, with three times the random moves, found a lower state in HSE06 for 5 of them, by 0.2 to 0.5 eV, and at 7 of 183 stable charges.", "definitions": "The two parts are nearest neighbours of their kinds of site, and an interstitial lies beside its partner or on an atom beside it. A binding energy is the separate parts' energy less the pair's, so it's positive where they attract. At a fixed charge the parts share it in the cheapest way that their counted states allow, which may leave a hole (h⁺) or an electron (e⁻) to the crystal. At a given Fermi level each has its own stable charge, and electrons come and go at that level. A neutral defect is the lowest of its neutral state and its charged ones with their carriers given to the crystal, at the band's edge or self-trapped. Each charge has the lowest sites, shape and spin that were found for it, so a level may join states on unlike sites. Levels are thermodynamic. Stable charges, structures and unlabelled values are HSE06's. A level at or just beyond an edge is of a localised state, and may lie inside the real gap, above all where HSE06's is too narrow. Another functional's values are for the same charges, from its own valence band, and may lie outside its own gap. They're left out where no such state was obtained in it, or its lowest isn't counted. A state isn't counted if a carrier has over 30% of its weight spread on the far half of the atoms, so shallow, hydrogen-like levels are missing, and such a donor or acceptor shows as charged across the gap. Nor is one in which the host breaks down at an extreme charge, by joining its anions with more holes than the parts bring or by further atoms leaving their sites, though most that have a milder charge's shape do count, as do most pairs with v_O at +2. Such states weren't searched in full. Where a note says that a state is so much lower as another defect, with its parts further apart or in a distorted cell, that is before any charge correction. A state's energy is its cell's less the perfect cell's, with its electrons exchanged at the valence band's top and no reservoir for its atoms. Its nearest atoms are in Å from its middle. An atom's moment is the spin in its share of the cell, which can be a neighbour's dangling bond's. A small v is a vacancy.", "notes_with_values_in_HSE06_unless_they_name_another_method": ["Some of these results are doubtful; see the notes after them."], "band_gap_eV": {"HSE06": 5.78, "PBE0": 6.54, "r2SCAN": 4.99}, "binding_energies": {"at_fixed_charge": [{"reaction": "C_N(+1) + O_N(+1) → C_N–O_N(+2)", "binding_eV": {"HSE06": -0.51, "PBE0": -0.51, "r2SCAN": -0.52, "r2SCAN_in_the_large_cell": -0.54}}, {"reaction": "C_N(0) + O_N(+1) → C_N–O_N(+1)", "binding_eV": {"HSE06": -0.04, "PBE0": -0.04, "r2SCAN": -0.03, "r2SCAN_in_the_large_cell": -0.03}}, {"reaction": "C_N(-1) + O_N(+1) → C_N–O_N(0)", "binding_eV": {"HSE06": 0.81, "PBE0": 0.81, "r2SCAN": 0.8, "r2SCAN_in_the_large_cell": 0.8}}, {"reaction": "C_N(-1) + O_N(-1) → C_N–O_N(-2)", "binding_eV": {"HSE06": -0.37, "r2SCAN": -0.36}}], "by_fermi_level_in_HSE06": [{"fermi_level": "the valence band's top", "reaction": "C_N(+1) + O_N(+1) → C_N–O_N(+2)", "binding_eV": {"HSE06": -0.51}}, {"fermi_level": "mid-gap", "reaction": "C_N(-1) + O_N(+1) → C_N–O_N(0)", "binding_eV": {"HSE06": 0.81}}, {"fermi_level": "the conduction band's bottom", "reaction": "C_N(-1) + O_N(-3) → C_N–O_N(-2) + 2 e⁻", "binding_eV": {"HSE06": -1.56}}], "between_neutral_defects_in_HSE06": {"binding_eV": {"HSE06": 2.89}, "with_their_carriers_in_the_crystal": []}, "further_apart_in_r2SCAN": {"charge": 0, "about": "Some pairings beyond nearest neighbours, on the nearest pair's kinds of site, each relaxed once at its spin, with no search. A negative energy means that it's bound more strongly.", "pairings": [{"sites_apart_Å": 4.03, "energy_above_the_nearest_pair_eV": {"r2SCAN": 0.35}}]}}, "stable_charges_in_HSE06": [2, 1, 0, -2], "charge_transition_levels": [{"transition": "(+2/+1)", "above_valence_band_eV": {"HSE06": 0.66, "PBE0": 1.04, "r2SCAN": -0.18, "r2SCAN_in_the_large_cell": -0.19}, "below_conduction_band_in_HSE06_eV": 5.11}, {"transition": "(+1/0)", "above_valence_band_eV": {"HSE06": 1.21, "PBE0": 1.59, "r2SCAN": 0.68, "r2SCAN_in_the_large_cell": 0.68}, "below_conduction_band_in_HSE06_eV": 4.56}, {"transition": "(0/-2)", "above_valence_band_eV": {"HSE06": 4.54, "r2SCAN": 3.9}, "below_conduction_band_in_HSE06_eV": 1.24}], "levels_of_metastable_charges_between": [{"transition": "(0/-1)", "above_valence_band_eV": {"HSE06": 4.87, "r2SCAN": 4.16}, "below_conduction_band_in_HSE06_eV": 0.9}, {"transition": "(-1/-2)", "above_valence_band_eV": {"HSE06": 4.2, "r2SCAN": 3.64}, "below_conduction_band_in_HSE06_eV": 1.57}], "parts_alone": {"C_N": {"stable_charges_in_HSE06": [1, 0, -1], "charge_transition_levels": [{"transition": "(+1/0)", "above_valence_band_eV": {"HSE06": 1.13, "PBE0": 1.5, "r2SCAN": 0.3, "r2SCAN_in_the_large_cell": 0.31}, "below_conduction_band_in_HSE06_eV": 4.65}, {"transition": "(0/-1)", "above_valence_band_eV": {"HSE06": 2.06, "PBE0": 2.44, "r2SCAN": 1.51, "r2SCAN_in_the_large_cell": 1.52}, "below_conduction_band_in_HSE06_eV": 3.72}]}, "O_N": {"stable_charges_in_HSE06": [1, -1, -3], "charge_transition_levels": [{"transition": "(+1/-1)", "above_valence_band_eV": {"HSE06": 3.95, "PBE0": 4.34, "r2SCAN": 3.32, "r2SCAN_in_the_large_cell": 3.32}, "below_conduction_band_in_HSE06_eV": 1.83}, {"transition": "(-1/-3)", "above_valence_band_eV": {"HSE06": 5.18, "PBE0": 5.57, "r2SCAN": 4.53, "r2SCAN_in_the_large_cell": 4.54}, "below_conduction_band_in_HSE06_eV": 0.59}], "levels_of_metastable_charges_between": [{"transition": "(+1/0)", "above_valence_band_eV": {"HSE06": 4.14, "PBE0": 4.53, "r2SCAN": 3.44, "r2SCAN_in_the_large_cell": 3.43}, "below_conduction_band_in_HSE06_eV": 1.63}, {"transition": "(0/-1)", "above_valence_band_eV": {"HSE06": 3.75, "PBE0": 4.14, "r2SCAN": 3.21, "r2SCAN_in_the_large_cell": 3.21}, "below_conduction_band_in_HSE06_eV": 2.02}, {"transition": "(-2/-3)", "above_valence_band_eV": {"HSE06": 4.42, "r2SCAN": 3.74}, "below_conduction_band_in_HSE06_eV": 1.36}]}}, "states": [{"method": "HSE06", "charge": 2, "stable_for_fermi_levels_eV": [0.0, 0.66], "net_spin_μB": 0, "structure": "One C lies 0.65 Å from a 3-fold site of N, with 1 N at 1.66 Å and 3 Si at 1.90 Å. One O lies on a 3-fold site of N, with 3 Si at 1.80 Å. Those two atoms are 3.48 Å apart.", "energy_eV": {"HSE06": -48.731}, "of_which_Kumagai_Oba_correction_eV": 0.789, "nearest_atoms": ["C 0.00 0.00 -1.74", "O 0.00 0.00 1.74", "N 0.00 0.00 -3.40", "Si -0.21 -1.79 1.80", "Si 1.65 0.71 1.80", "Si -1.44 1.08 1.80", "Si -0.19 -1.80 -1.18", "Si -1.46 1.07 -1.18", "Si 1.66 0.73 -1.18"], "next_state_found": {"method": "HSE06", "higher_by_eV": {"HSE06": 0.27}, "net_spin_μB": 0, "structure": "One C lies 0.64 Å from a 3-fold site of N, with 1 N at 1.66 Å and 3 Si at 1.88 to 1.93 Å. One O lies on a 3-fold site of N, with 3 Si at 1.79 to 1.81 Å. Those two atoms are 2.90 Å apart."}}, {"method": "HSE06", "charge": 1, "stable_for_fermi_levels_eV": [0.66, 1.21], "net_spin_μB": 1, "structure": "One C lies on a 3-fold site of N, with 3 Si at 1.79 to 1.82 Å. One O lies on a 3-fold site of N, with 3 Si at 1.78 to 1.80 Å. Those two atoms are 2.79 Å apart. Its largest moments, in μB, are 0.74 on C.", "energy_eV": {"HSE06": -48.07}, "of_which_Kumagai_Oba_correction_eV": 0.216, "nearest_atoms": ["C 0.69 1.21 0.00", "O -0.69 -1.21 0.00", "Si 0.97 -0.56 0.00", "Si -0.89 -2.98 0.00", "Si -2.09 -0.09 0.00", "Si 0.71 2.22 -1.51", "Si 0.71 2.22 1.52"], "next_state_found": {"method": "HSE06", "higher_by_eV": {"HSE06": 0.1}, "net_spin_μB": 1, "structure": "One C lies on a 3-fold site of N, with 3 Si at 1.81 Å. One O lies on a 3-fold site of N, with 3 Si at 1.81 Å. Those two atoms are 2.88 Å apart. Its largest moments, in μB, are 0.73 on C."}}, {"method": "HSE06", "charge": 0, "stable_for_fermi_levels_eV": [1.21, 4.54], "net_spin_μB": 0, "structure": "One C lies on a 3-fold site of N, with 3 Si at 1.71 to 1.76 Å. One O lies on a 3-fold site of N, with 3 Si at 1.74 to 1.86 Å. Those two atoms are 2.78 Å apart.", "energy_eV": {"HSE06": -46.859}, "of_which_Kumagai_Oba_correction_eV": 0, "nearest_atoms": ["C 0.67 1.22 0.00", "O -0.67 -1.22 0.00", "Si 1.03 -0.45 0.00", "Si -0.87 -2.95 0.00", "Si 0.72 2.20 -1.46", "Si 0.72 2.20 1.46", "Si -2.02 -0.07 0.00"], "next_state_found": {"method": "HSE06", "higher_by_eV": {"HSE06": 0.07}, "net_spin_μB": 0, "structure": "One C lies on a 3-fold site of N, with 3 Si at 1.72 to 1.75 Å. One O lies on a 3-fold site of N, with 3 Si at 1.76 to 1.87 Å. Those two atoms are 2.88 Å apart."}}, {"method": "HSE06", "charge": -1, "stable_for_fermi_levels_eV": null, "net_spin_μB": 1, "structure": "One Si lies between the sites, with 1 C at 1.75 Å and 2 N at 1.78 Å. One O lies on a 3-fold site of N, with 2 Si at 1.63 to 1.64 Å. One C lies on a 3-fold site of N, with 3 Si at 1.75 to 1.76 Å. A 4-fold site of Si is empty, 1.09 Å from the Si, 1.96 Å from the O and 1.74 Å from the C. Its largest moments, in μB, are 0.55 on Si and 0.12 on C.", "energy_eV": {"HSE06": -41.985}, "of_which_Kumagai_Oba_correction_eV": 0.216}, {"method": "HSE06", "charge": -2, "stable_for_fermi_levels_eV": [4.54, 5.78], "net_spin_μB": 0, "structure": "One Si lies between the sites, with 3 N at 1.82 to 1.87 Å. One O lies on a 3-fold site of N, with 2 Si at 1.61 to 1.65 Å. One C lies on a 3-fold site of N, with 3 Si at 1.73 to 1.74 Å. A 4-fold site of Si is empty, 1.52 Å from the Si, 1.99 Å from the O and 3.09 Å from the C.", "energy_eV": {"HSE06": -37.784}, "of_which_Kumagai_Oba_correction_eV": 0.841, "nearest_atoms": ["Si 2.10 -0.51 0.00", "O -0.80 1.44 0.00", "C -2.05 -1.12 0.00", "Si -0.45 3.01 0.00", "Si -2.22 0.60 0.00", "Si -2.02 -2.10 -1.44", "Si -2.02 -2.10 1.44", "N 0.96 -0.84 -1.45", "N 0.96 -0.84 1.45", "N 2.17 1.32 0.00"], "next_state_found": {"method": "HSE06", "higher_by_eV": {"HSE06": 0.11}, "net_spin_μB": 0, "structure": "One Si lies between the sites, with 3 N at 1.81 to 1.88 Å. One O lies on a 3-fold site of N, with 2 Si at 1.63 to 1.66 Å. One C lies on a 3-fold site of N, with 3 Si at 1.74 Å. A 4-fold site of Si is empty, 1.52 Å from the Si, 1.83 Å from the O and 4.43 Å from the C."}}], "search": {"charges_tried": [-6, -5, -4, -3, -2, -1, 0, 1, 2, 3, 4], "r2SCAN_relaxations_in_the_small_cell": 866, "r2SCAN_relaxations_in_the_main_cell": 92, "HSE06_relaxations": 35}, "host_crystal": {"lattice": "relaxed in r²SCAN", "primitive_cell_Å": ["0.0000 0.0000 -2.9056", "3.8027 -6.5865 0.0000", "-7.6055 0.0000 0.0000"], "atoms_Å": ["Si -4.0126 -3.9121 -2.1792", "Si 0.2099 -2.6744 -0.7264", "Si 1.3817 -5.4311 -0.7264", "Si -5.1844 -1.1554 -2.1792", "Si -2.2112 -1.5190 -2.1792", "Si -1.5916 -5.0676 -0.7264", "N -3.8027 -2.1955 -2.1792", "N 0.0000 -4.3910 -0.7264", "N -2.4278 -4.6168 -2.1792", "N -1.3750 -1.9697 -0.7264", "N -4.8211 -4.4109 -0.7264", "N 1.0184 -2.1756 -2.1792", "N 1.4094 -6.3806 -2.1792", "N -5.2121 -0.2059 -0.7264"], "static_permittivity_in_r2SCAN_xx_yy_zz": [7.7, 7.7, 7.7], "supercells": {"small": {"atoms": 84, "nearest_image_Å": 9.6}, "main": {"atoms": 168, "nearest_image_Å": 13.2, "matrix": [[0, 2, 1], [0, 1, -1], [-4, -1, 0]], "k_point": [0.105, -0.188, -0.292]}, "large": {"atoms": 336, "nearest_image_Å": 16.3}}}, "notes_on_the_results": {"notes_with_values_in_HSE06_unless_they_name_another_method": ["C_N–O_N(-2) has more of the host's atoms off their sites than at 0, so its further carriers may be held by the rearranged host as much as by the defect.", "C_N–O_N(-1) was, in r²SCAN, 0.39 eV lower with its parts further apart, which isn't counted.", "C_N–O_N(-1) was, in HSE06, 0.40 eV lower with its parts further apart, which isn't counted.", "As the cell gives it, C_N–O_N would also take the charge -4 within 0.3 eV of the conduction band. That isn't counted, as those electrons may be the host's own, and so may those of any level as near to that band.", "O_N(0) has more of the host's atoms off their sites than at +1, so its further carriers may be held by the rearranged host as much as by the defect.", "O_N(-1) has more of the host's atoms off their sites than at +1, so its further carriers may be held by the rearranged host as much as by the defect.", "O_N(-3) has more of the host's atoms off their sites than at +1, so its further carriers may be held by the rearranged host as much as by the defect.", "O_N(-3) has more electrons than such parts usually hold, near the conduction band, so some may be the host's own."]}, "run_times": ["search of many r²SCAN relaxations, four at a time, in the small cell, 17 runs (84 atoms): 600 to 2,192 s each on 16 vCPUs (AMD EPYC, Intel Xeon).", "r²SCAN relaxation, in the main cell, 94 runs: 32 to 389 s each on 8 vCPUs (AMD EPYC, Intel Xeon).", "HSE06 band edges, in the primitive cell (14 atoms): 13 s on 32 vCPUs (AMD EPYC).", "r²SCAN band edges, in the primitive cell, 2 runs (14 atoms): 4 to 16 s each on 32 vCPUs (AMD EPYC).", "HSE06 relaxation, in the main cell, 28 runs: 5 to 12 s each on one H100.", "r²SCAN relaxation, in the large cell: 35 s on 32 vCPUs (AMD EPYC).", "r²SCAN relaxation, in the large cell, 6 runs: 5 to 8 s each on one H100.", "PBE0 relaxation, in the main cell, 7 runs: 5 to 9 s each on one H100.", "PBE0 band edges, in the primitive cell (14 atoms): 11 s on 32 vCPUs (AMD EPYC).", "HSE06 relaxation, in the main cell, 8 runs: 249 to 653 s each on 16 vCPUs (Intel Xeon)."]}